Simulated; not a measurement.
{"formula": "CrFeNi2", "space_group": "I-4m2", "property": "electric field gradients and quadrupole couplings", "method": {"name": "r²SCAN", "program": "our DFT code", "known_error": "In our tests on 74 crystals, none a known magnet or with a U, 83 quadrupole couplings lay typically 10% from the measured ones, but small ones can be far off, and in four salts with nearly degenerate d orbitals Fe's Mössbauer splittings were mostly 1.6 to 3 times too large."}, "notes": ["The gradients are for atoms at rest. Vzz is the tensor's principal value of largest size. A coupling is the size of eQVzz/h, for the isotope's tabulated quadrupole moment Q (Stone, IAEA, INDC(NDS)-0833, 2021). A site's number counts its element's sites in the structure's order.", "The gradients are those of the magnetic state, whose order, uneven filling of the orbitals or slight distortion can give a site a gradient or an asymmetry that the structure's symmetry forbids. Where it makes a site's atoms differ, the largest is given. An NQR line leaves out the hyperfine field of that order, which would split it.", "The remaining notes are on the crystal's structure and ground state.", "r²SCAN puts the magnetic metals Cr, Fe and Co too low in energy beside many of their compounds, so one that has been made can seem unstable, most of all where that element is among its competing phases.", "r²SCAN can give a metal moments that are too large, or that the real one lacks, and can choose the wrong order."], "caution": "Some of these results are doubtful; see the notes after them.", "values": {"sites": {"Cr": {"Vzz_1e21_V_per_m2": -0.77, "asymmetry": 0.0, "Vzz_axis": "along c", "isotope": "53Cr", "quadrupole_coupling_size_MHz": 2.79, "highest_NQR_line_MHz": 1.39}, "Fe": {"Vzz_1e21_V_per_m2": -1.15, "asymmetry": 0.0}, "Ni1": {"Vzz_1e21_V_per_m2": -3.93, "asymmetry": 0.0, "isotope": "61Ni", "quadrupole_coupling_size_MHz": 15.4, "highest_NQR_line_MHz": 7.69}, "Ni2": {"Vzz_1e21_V_per_m2": -0.47, "asymmetry": 0.0, "isotope": "61Ni", "quadrupole_coupling_size_MHz": 1.85, "highest_NQR_line_MHz": 0.924}}}, "structure": {"cell": {"a": 3.562, "c": 7.207}, "sites": [["Cr", "2a", 0, 0, 0], ["Fe", "2c", 0, 0.5, 0.25], ["Ni", "2b", 0, 0, 0.5], ["Ni", "2d", 0, 0.5, 0.75]], "relaxed_in": "r²SCAN", "starting_structure": "a calculated one from the Alexandria database"}, "ground_state": {"method": "r²SCAN", "program": "our DFT code", "energy_above_hull_meV_per_atom": 103, "magnetic_order": "ferrimagnetic"}, "notes_on_the_results": {"notes": ["By Löwdin's projections, Cr's d orbitals hold 5.12 electrons, and dxy + dx²−y² − (dxz + dyz)/2 − dz² is −0.07, with z along the axis of Vzz. These counts move charge from anions to cations, so they compare only between sites with like neighbours, and to about 0.03 electron. A positive imbalance makes Vzz more positive, but uneven p orbitals, which aren't counted, often outweigh it.", "The gradient at Ni1 and Ni2 is less sure than the known error says. In our repeats of gradients over 0.3 × 10²¹ V/m² that passed our other checks, our DFT code's and VASP's sizes differed by over a quarter at 17 of 48 sites of Ni and 12 of 44 of Ir, against 4% of all others.", "At Fe, Ni1 and Ni2, a coarser mesh of k-points may change the gradient by up to a quarter, or by 0.04 × 10²¹ V/m² where it is small."]}, "run_times": {"this_property": ["Our DFT code, r²SCAN single point with electric field gradients, 2 runs (4 atoms, spin-polarised): 97 s (8,192 k-points) and 2.3 min (21,296 k-points) on 16 vCPUs.", "Our DFT code, r²SCAN single point (4 atoms, 4,800 k-points, spin-polarised): 3.4 min on 4 vCPUs (Intel Xeon).", "Together these used 77 vCPU-minutes."]}}